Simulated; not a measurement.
{"formula": "InSb2Se4Br", "space_group": "C2/m", "property": "relaxed structure and ground state", "method": {"name": "PBEsol", "program": "VASP 6.6.1", "in_general": "The crystal is relaxed with density functional theory in VASP, a plane-wave PAW code, using PBEsol, a GGA functional, with spin. DFT starts from a learned potential's guess (PET-MAD or PET-OMat) where that lies near the starting structure, and from the starting structure too where the guess goes far. A few collinear magnetic orders are tried wherever a moment survives, and the relaxation keeps the starting symmetry unless such an order lowers it. All this is at 0 K, for perfectly ordered crystals, without zero-point energy, spin–orbit coupling, a Hubbard U or long-range dispersion forces. VASP gives the energies, forces and stresses, and our own optimiser moves the atoms and the cell, with the stress corrected for the finite cutoff."}, "structure": {"cell": {"a": 20.74, "b": 3.999, "c": 11.878, "beta": 119.02}, "sites": [["In", "4i", 0.1616, 0, 0.4347], ["Sb", "4i", 0.2056, 0, 0.0993], ["Sb", "4i", 0.4504, 0, 0.2227], ["Se", "4i", 0.036, 0, 0.2089], ["Se", "4i", 0.1776, 0, 0.8573], ["Se", "4i", 0.286, 0, 0.6576], ["Se", "4i", 0.4003, 0, 0.9718], ["Br", "4i", 0.3977, 0, 0.4706]], "relaxed_in": "PBEsol", "starting_structure": "a measured one from the Crystallography Open Database", "before_relaxation": {"space_group": "C2/m", "cell": {"a": 20.772, "b": 4.002, "c": 11.939, "beta": 118.14}, "sites": [["In", "4i", 0.1627, 0, 0.44], ["Sb", "4i", 0.2023, 0, 0.092], ["Sb", "4i", 0.4529, 0, 0.2226], ["Se", "4i", 0.0384, 0, 0.2147], ["Se", "4i", 0.1798, 0, 0.859], ["Se", "4i", 0.2879, 0, 0.6554], ["Se", "4i", 0.4028, 0, 0.9772], ["Br", "4i", 0.3956, 0, 0.4654]]}}, "values": {"volume_Å3_per_atom": 26.92, "density_g_per_cm3": 5.81, "formation_energy_eV_per_atom": -0.413, "band_gap_eV": 0.92, "least_direct_gap_eV": 1.02, "magnetic_order": "none"}, "measured": ["Measured at an unlisted temperature: a = 20.772 Å, b = 4.002 Å, c = 11.939 Å and β = 118.14° (Wang and Hwu, Chemistry of Materials, 2007; COD 4001461). The relaxed volume is 1.6% smaller. In the measured cell, the relaxed fractional coordinates put every atom within 0.09 Å of its measured place."], "notes_on_the_results": {"notes": ["Relaxed InSb₂Se₄Br: space group C2/m, 16 atoms in the primitive cell, 26.92 Å³ per atom, 5.81 g/cm³", "Neighbours: In has 4 Se (1 at 2.65, 1 at 2.68 and 2 at 2.75 Å) and 2 Br at 2.85 Å [InSe₄Br₂ octahedron]. Sb1 has 7 Se (5 at 2.64 to 2.99 and 2 at 3.45 Å). Sb2 has 5 Se (1 at 2.64, 2 at 2.73 and 2 at 3.08 Å) and 1 Br at 3.47 Å [1 more Br at 3.60 Å]. Se1 has 1 In at 2.68 Å and 2 Sb at 2.73 Å. Se2 has 5 Sb (1 at 2.64, 2 at 2.99 and 2 at 3.08 Å). Se3 has 3 In (1 at 2.65 and 2 at 2.75 Å) and 2 Sb at 3.45 Å. Se4 has 3 Sb (1 at 2.64 and 2 at 2.78 Å). Br has 2 In at 2.85 Å (89° apart) and 1 Sb at 3.47 Å. The shortest In–In distance is 3.79 Å and Sb–Sb 4.00 Å.", "The strongest bonds, judged by their lengths, form layers, and the shortest contact between those is Se–Se at 3.31 Å.", "Formation energy: −0.413 eV per atom, from tetragonal In (space group I4/mmm), rhombohedral Sb (space group R-3m), trigonal Se (space group P3_121) and solid Br₂ (space group Cmce).", "Magnetism: no moments survive from a start with parallel spins.", "Band gap (PBEsol): 0.92 eV, indirect, from a point near k = (0.39, 0, 0.11) to a point near k = (0.59, 0, −0.5). At their nearest, the two edges' k-points lie 0.28 Å⁻¹ apart. The least direct gap is 1.02 eV, at a point near k = (0.52, 0, −0.53). Here k is in the reciprocal axes of the conventional cell."]}, "run_times": {"this_calculation": ["VASP, PBEsol single point (16 atoms, 15 k-points, spin-polarised, light settings): 57 s on 32 vCPUs (Intel Xeon).", "The learned potential PET-OMat, finite-difference Hessian to precondition DFT's relaxation, 2 runs (16 atoms): 10 to 11 s each on 4 vCPUs (AMD EPYC).", "VASP, PBEsol relaxation, 2 runs (16 atoms): 3.0 min (60 k-points, 3 steps) and 3.5 min (15 k-points, 7 steps) on 32 vCPUs (AMD EPYC).", "VASP, PBEsol single point with band energies (16 atoms, 24 k-points, bands at 130 k-points): 5.9 min on 32 vCPUs (AMD EPYC).", "Together these used 7.1 vCPU-hours."]}}